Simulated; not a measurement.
{"formula": "La5Sn3", "space_group": "I4/mcm", "property": "magnetic ground state among collinear orders", "method": {"name": "r²SCAN", "program": "dft", "known_error": "On metals with no moment on V to Ni or in an f shell in our tests, it told rightly whether a magnet has a net moment or is an antiferromagnet in 4 of 7, gave moments to 7 of 18 that have no magnetic order, and made weak magnets' moments several times too large. Its competing phases and elements may have used one too. Put on one zero, their energies agreed within 0.13 meV per atom in nine of ten, but about one magnetic run in fifty ended in another state."}, "notes": ["The moments are spins alone, and a site's is that within a sphere whose radius is about 0.4 of its atom's shortest bond.", "A label such as La1 counts that element's sites, in the structure's order.", "The values with spin–orbit coupling rest on a further run, with no atom moved and the spins started along c. All the others leave it out.", "The polarisation is averaged over about 0.1 eV.", "r²SCAN can give a metal moments that are too large, or that the real one lacks, and can choose the wrong order."], "caution": "Some of these results are doubtful; see the notes after them.", "values": {"magnetic_order": "ferromagnetic", "kind_of_order_is_decided_in_this_method": true, "net_moment_μB_per_formula_unit": 3.3, "magnetisation_T": 0.14, "site_moments_μB": {"La1": 0.37, "La2": 0.3, "Sn1": -0.04, "Sn2": -0.06}, "spin_polarisation_at_fermi_level_percent": 47, "with_spin_orbit": {"sizes_of_spin_moments_μB": {"La": 0.33}, "net_spin_moment_μB_per_formula_unit": 3.47}, "without_it_on_the_same_k_points": {"sizes_of_spin_moments_μB": {"La": 0.33}, "net_spin_moment_μB_per_formula_unit": 3.46}, "list_of_orders": [{"order": "parallel spins", "energy_meV_per_magnetic_atom": 0}, {"order": "another order (0.3 μB on only 1/5 of the La)", "energy_meV_per_magnetic_atom": 12.6}, {"order": "no moments", "energy_meV_per_magnetic_atom": 38}]}, "structure": {"cell": {"a": 12.849, "c": 6.47}, "sites": [["La", "4b", 0, 0.5, 0.25], ["La", "16k", 0.0833, 0.2152, 0], ["Sn", "4a", 0, 0, 0.25], ["Sn", "8h", 0.1602, 0.6602, 0]], "relaxed_in": "r²SCAN", "starting_structure": "a calculated one from the Materials Project"}, "ground_state": {"method": "r²SCAN", "program": "dft", "energy_above_hull_meV_per_atom": 0}, "notes_on_the_results": {"notes": ["By their coarse meshes of k-points, the list's energies can be several meV off.", "This is the lowest state found from 11 collinear starts. The list's distances and energies, per La, are from rougher runs with fewer k-points, on the structure relaxed from parallel spins. With the two compared states relaxed and with the full k-points, the best other state lies 8.7 meV per La higher."]}}